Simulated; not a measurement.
{"formula": "Tb3CuSiSe7", "space_group": "P6_3", "property": "point defect", "of": {"defect": "Cu vacancy"}, "method": {"name": "HSE06 supercell at one k-point, with the atoms held where r²SCAN left them after a search in PBEsol, and corrected for its size", "program": "VASP 6.6.1, with our DFT code for the band gap and the permittivities, and pydefect 0.10.1 for the correction", "known_error": "This sort of defect wasn't checked systematically, but donors' levels deeper than 0.1 eV were 0.3 eV from measured ones on average, and anion vacancies' 0.5 eV; it binds localised holes less deeply than our study in r²SCAN, by up to 2 eV in the widest gaps."}, "notes": ["Charges from +1 to −1 were calculated, in a supercell of 48 atoms whose images lie 10.3 Å apart. There, at one mean-value k-point, away from Γ, VASP relaxed eight defect structures with PBEsol, and then, with r²SCAN, the best at each charge that the defect held. A relaxation stops, often at its first step in the second functional, once it is predicted to gain under 4 meV more in the first or 8 meV in the second, and that gain is counted. One that runs out of steps may have up to 50 meV left. The size correction (after Kumagai and Oba) uses a static permittivity of 15.8 to 17.4 by axis.", "The remaining notes are on the crystal's structure and ground state.", "Tb is calculated as trivalent, with its 4f electrons held in the core, so their moment and levels are left out. Its PAW file is pslibrary's, regenerated with an added f projector that was set by agreement with VASP.", "r²SCAN puts Cu's and Ag's filled d levels too high, so such a compound's gap is typically 0.6 to 1.1 eV too narrow, and can close."], "caution": "Some of these results are doubtful; see the notes after them.", "values": {"host_band_gap_eV": 2.35, "stable_charges": [1, 0, -1], "further_charges_may_be_stable": true, "transition_levels": [{"charges": "+1/0", "above_valence_band_eV": 0.07, "below_conduction_band_eV": 2.29}, {"charges": "0/-1", "above_valence_band_eV": 0.21, "below_conduction_band_eV": 2.15}]}, "structure": {"cell": {"a": 10.329, "c": 6.017}, "sites": [["Tb", "6c", 0.1328, 0.3562, 0], ["Cu", "2a", 0, 0, 0.452], ["Si", "2b", "1/3", "2/3", 0.5903], ["Se", "2b", "1/3", "2/3", 0.2162], ["Se", "6c", 0.0985, 0.2595, 0.468], ["Se", "6c", 0.1017, 0.5794, 0.7425]], "relaxed_in": "r²SCAN", "starting_structure": "a calculated one from the Materials Project"}, "ground_state": {"method": "r²SCAN", "program": "our DFT code", "energy_above_hull_meV_per_atom": 0, "magnetic_order_without_4f_moments": "none"}, "notes_on_the_results": {"notes": ["VASP then ran HSE06 on four of the defect's structures and on the perfect cell, with the atoms held. Those are the states that were stable in r²SCAN or might become so, and the hybrid hasn't tested any other charge. The valence-band top is the perfect cell's highest level, moved by r²SCAN's step from its k-point to the true top, and the gap of 2.4 eV is HSE06's by our DFT code. The 4f electrons of Tb are held in the core, so any band edge, level or trapping that they would bring is left out.", "As the Fermi level rises through the gap, the defect's charge goes from +1 to 0, then −1. (+1/0) lies 0.07 eV above the valence-band top and 2.29 eV below the conduction-band bottom. (0/−1) lies 0.21 eV above the valence-band top and 2.15 eV below the conduction-band bottom.", "Counting from the valence-band top, the study from r²SCAN's energies, in the same gap, has (0/−1) at 0.25 eV. That study's energy at a charge of 0 isn't plain r²SCAN's, whose self-interaction tends to spread a carrier. The trapped hole's energy is taken from its orbital, as calculated in the same structure without that carrier.", "At a charge of −1, its 3 nearest Se (at first 2.35 Å away) move about 0.05 Å inwards. At a charge of 0, with one unpaired electron and 42% of the atoms' spin on one Se, its 3 nearest Se (at first 2.35 Å away) move about 0.05 Å inwards. At a charge of +1, its 3 nearest Se (at first 2.35 Å away) move by up to 0.2 Å outwards and 0.8 Å inwards, and two Se have formed a bond of 2.45 Å.", "No starting structure put a second hole into the first one's distortion, so a state with two may lie lower than any here, which would deepen its level or add one.", "The charge 0 is stable by only 0.07 eV, which is within this method's error, so it may not be stable at all. The level (+1/0) lies so near the valence-band top that the charge +1 may not be stable."]}, "run_times": {"this_property": ["Our DFT code, r²SCAN single point (24 atoms, 36 k-points): 37 s on 4 vCPUs (Intel Xeon).", "Our DFT code, HSE06 single point with band energies (24 atoms, 36 k-points, bands at 2 k-points): 7.5 min on 32 vCPUs (Intel Xeon).", "Our DFT code, r²SCAN single point with band energies (24 atoms, 45 k-points, bands at 4 k-points): 41 s on 4 vCPUs (Intel Xeon).", "Our DFT code, r²SCAN DFPT Γ-point phonons, permittivity and Born charges with their ground state (24 atoms, 45 k-points, 288-point k-mesh for the field's response in a reduced basis): 69 min on 16 vCPUs (AMD EPYC).", "pydefect, finite-size charge corrections, 14 runs: 2 to 4 s each on 4 vCPUs (AMD EPYC), summing to 46 s.", "Its runs, timed or not, include those on the perfect crystal, and the semilocal search for the defect's structures."]}}